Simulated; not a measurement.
{"formula": "Rh4Sn3As", "space_group": "Pm", "property": "plasma frequency and Fermi velocity", "method": {"name": "r²SCAN", "program": "The DFT code and BoltzTraP2 26.3.1", "known_error": "In our tests on 28 metals, its plasma frequencies missed the measured ones by 13% in the median and were mostly too high, most of all in the magnets Fe and FeSn, at 1.7 and 2.6 times the measured."}, "notes": ["BoltzTraP2 interpolated the bands from 371 irreducible k-points. The sums over the Fermi surface are at 300 K, without spin–orbit coupling. The plasma frequency is Drude's, unscreened. All electrons are taken to have one mean free path λ, which isn't calculated. Correlations that make electrons heavier are left out."], "structure": {"cell": {"a": 5.815, "b": 3.752, "c": 6.54, "beta": 90}, "sites": [["Rh", "1a", 0, 0, 0], ["Rh", "1a", 0.4753, 0, 0.9268], ["Rh", "1b", 0.0033, 0.5, 0.4446], ["Rh", "1b", 0.4865, 0.5, 0.5379], ["Sn", "1a", 0.2958, 0, 0.3075], ["Sn", "1a", 0.7875, 0, 0.6406], ["Sn", "1b", 0.6972, 0.5, 0.1455], ["As", "1b", 0.1938, 0.5, 0.807]], "relaxed_in": "r²SCAN", "starting_structure": "a calculated one from the Open Quantum Materials Database"}, "values": {"plasma_frequency_eV": 3.97, "rms_fermi_velocity_1e5_m_per_s": 4.67, "resistivity_times_mean_free_path_1e-16_ohm_m2": 16.3, "lowest_plasma_frequency_eV": 2.29, "highest_plasma_frequency_eV": 5.33, "resistivity_times_mean_free_path_along_best_axis_1e-16_ohm_m2": 10.2, "resistivity_times_mean_free_path_along_worst_axis_1e-16_ohm_m2": 38.2}, "ground_state": {"method": "r²SCAN", "program": "dft", "energy_above_hull_meV_per_atom": 33, "magnetic_order": "none"}, "notes_on_the_results": {"notes": ["The plasma frequency is 5.33 eV along b, 3.69 along c and 2.29 along a, with a root mean square of 3.97. On their own k-mesh, these sums have 0.49 states per eV and atom at the Fermi level.", "The resistivity times λ is 10.2 × 10⁻¹⁶ Ω m² along b, 16.8 along c and 38.2 along a, with a harmonic mean of 16.3."]}, "run_times": {"this_property": ["r²SCAN single point with band energies, 3 runs (8 atoms, 320 k-points): from 17 s (bands at 147 k-points) to 21 s (bands at 320 k-points) on 16 vCPUs (AMD EPYC), summing to 58 s.", "BoltzTraP2, band interpolation and Boltzmann transport, 2 runs (8 atoms, 4 bands): 5 s (147 irreducible k-points) and 5 s (371 irreducible k-points) on 4 vCPUs (AMD EPYC).", "Together these used 16 vCPU-minutes."]}}